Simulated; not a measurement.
{"formula": "Ba2MgPt2", "space_group": "Ibam", "property": "relaxed structure and formation energy", "method": {"name": "r²SCAN", "program": "our DFT code", "known_error": "On alloys and other crystals with few anions or none in our tests, it missed measured formation enthalpies by 0.05 eV per atom and volumes by 1.5% on average. Its competing phases and elements may have used any of our builds. Put on one zero, their energies agreed within 0.13 meV per atom in nine of ten, but about one magnetic run in fifty ended in another state."}, "notes": ["A learned potential took the relaxation's first steps, and DFT finished it. No distortion of lower symmetry was looked for, except any that an order of spins or orbitals brings, so the crystal may be unstable against one.", "The values with spin–orbit coupling rest on a further run, with no atom moved. All the others leave it out. In our tests on six compounds, our DFT code and VASP differed by 0.01 eV per atom on average in the coupling's effect on the formation energy.", "The hull is built from a list of measured and predicted phases of these elements, in the same method. Most of those were relaxed by a learned potential and then loosely by DFT, which in a few left the potential's cell as it was.", "In our tests the cohesive energies of 22 transition metals missed by 0.4 eV per atom on average, and a compound carries its elements' errors in proportion.", "The states at the Fermi level are averaged over about 0.1 eV.", "The formation energy is relative to bcc Ba, hcp Mg and fcc Pt."], "values": {"formation_energy_eV_per_atom": -0.73, "energy_above_hull_meV_per_atom": 79, "cohesive_energy_eV_per_atom": 4.16, "band_gap_eV": 0.0, "states_at_fermi_level_per_eV_per_atom": 0.45, "unenhanced_sommerfeld_coefficient_mJ_per_K2_per_mol_of_atoms": 1.06, "density_g_per_cm3": 7.63, "volume_Å3_per_atom": 29.99, "magnetic_order": "none", "formation_energy_with_spin_orbit_eV_per_atom": -0.673, "band_gap_with_spin_orbit_eV": 0.0, "states_at_fermi_level_with_spin_orbit_per_eV_per_atom": 0.44, "dimensions_of_bonding": 3, "is_polar": false, "nearest_neighbours_Å": {"Mg–Pt": 2.69, "Ba–Pt": 3.09}, "neighbours": {"Ba": "5 Pt at 3.09 to 3.45 Å, 2 Mg at 3.65 Å and 2 Ba at 3.98 Å", "Mg": "4 Pt at 2.69 Å and 2 Mg at 3.12 Å", "Pt": "2 Mg at 2.69 Å (71° apart) and 5 Ba at 3.09 to 3.45 Å"}, "shortest_distances_of_other_pairs_Å": {"Pt–Pt": 3.9}, "lowest_mixture_of_other_formulas": [{"formula": "BaMg2Pt2", "space_group": "I4/mmm", "share_of_atoms": 0.5, "formation_energy_eV_per_atom": -0.828, "structure_is_from": "OQMD"}, {"formula": "Ba2Pt", "space_group": "R-3m", "share_of_atoms": 0.3, "formation_energy_eV_per_atom": -0.723, "structure_is_from": "Alexandria"}, {"formula": "BaPt", "space_group": "P6_3/mmc", "share_of_atoms": 0.2, "formation_energy_eV_per_atom": -0.893, "structure_is_from": "the Materials Project"}], "energy_above_that_mixture_meV_per_atom": 79}, "structure": {"cell": {"a": 8.009, "b": 11.99, "c": 6.246}, "sites": [["Ba", "8j", 0.1545, 0.3504, 0], ["Mg", "4a", 0, 0, 0.25], ["Pt", "8j", 0.2307, 0.0974, 0]], "relaxed_in": "r²SCAN", "before_relaxation": {"source": "a calculated one from the Alexandria database", "space_group": "Ibam", "cell": {"a": 7.906, "b": 12.294, "c": 6.343}, "sites": [["Ba", "8j", 0.1575, 0.3528, 0], ["Mg", "4a", 0, 0, 0.25], ["Pt", "8j", 0.2288, 0.0999, 0]]}}, "notes_on_the_results": {"notes": ["Another structure of this formula, one built by analogy with a form of Ca₂MgPt₂, in space group Immm, lies 3 meV per atom above the crystal, which counts as a tie, and its volume is about 8% smaller.", "No lower state came from starting with parallel spins."]}, "run_times": {"relaxation_and_ground_state": ["The learned potential PET-MAD, first guess at the structure, which DFT may not use (10 atoms): 14 s on 4 vCPUs (AMD EPYC).", "Our DFT code, r²SCAN single point, 5 runs (10 atoms): from 13 s (128 k-points, light settings) to 33 s (32 k-points, spin-polarised) on 4 vCPUs (Intel Xeon), summing to 2.1 min.", "Our DFT code, r²SCAN relaxation (10 atoms, 144 k-points, 6 steps): 12 s on 16 vCPUs (Intel Xeon).", "Our DFT code, r²SCAN single point with band energies (10 atoms, 160 k-points, bands at 136 k-points): 21 s on 16 vCPUs (Intel Xeon).", "Our DFT code, r²SCAN single point with density of states (10 atoms, 75 k-points, 600-point k-mesh for the density of states): 17 s on 16 vCPUs (Intel Xeon).", "Our DFT code, r²SCAN+SOC single point with density of states (10 atoms, 75 k-points, 600-point k-mesh for the density of states): 49 s on 16 vCPUs (Intel Xeon).", "Together these used 36 vCPU-minutes."]}}